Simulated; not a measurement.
{"formula": "RbSn4S8", "space_group": "C2/m", "property": "orbital make-up of the electronic states", "method": {"name": "r²SCAN+rVV10, with Löwdin's projections of the states", "program": "our DFT code", "known_error": "In our tests on 61 crystals, our DFT code and VASP agreed within 0.05 eV on a centre and 1 point on a share nine times in ten, but another choice of orbitals often changes a share by 10 to 60% of itself, and typically moves a centre by 0.1 eV, or by 0.3 for an early metal's d and 0.7 for a metal's p."}, "notes": ["Our DFT code projects the states on free atoms' orbitals, made orthogonal by Löwdin's method, and our own script averages over energy, so counts and shares are approximate.", "A shell's centre is the mean energy of the middle 80% of its filled states, over all its element's atoms, and its marks are the means around their 10% and 90% points. Its count includes its share of the bonds, so a formally empty shell has one too.", "Energies are from the Fermi level, and states are counted down to −17 eV. A shell may have gaps between its marks, so its centre is a mean and needn't be a level. Weight in a distant band can pull a mark far out, and the centre too.", "Densities of states are of both spins, and are converged to about 5%, except beside narrow peaks and in dips. Those at the Fermi level are averaged over about 0.1 eV, so beside a steep edge they take in its tail.", "The empty d shell of Rb isn't projected on, though those of Ca, Sr and Ba are. So the other atoms' figures take in part of that weight, and can read up to about a fifth higher than they would beside one of those three.", "The rest of the states lies in shells that aren't named, such as most elements' outer s, or in no orbital, as between the atoms. Most metals' empty p shells aren't projected on, so their neighbours' counts and shares take in part of that weight.", "These states are calculated without spin–orbit coupling, which would split Rb 4p and Sn 5p."], "values": {"filled_shells": {"Rb 4p": {"electrons_per_atom": 6.0, "centre_eV": -11.91, "lower_mark_eV": -11.9, "upper_mark_eV": -11.9}, "Sn 5s": {"electrons_per_atom": 1.3, "centre_eV": -9.02, "lower_mark_eV": -15.1, "upper_mark_eV": -4.2}, "Sn 5p": {"electrons_per_atom": 1.9, "centre_eV": null, "lower_mark_eV": null, "upper_mark_eV": -3.8}, "S 3p": {"electrons_per_atom": 4.6, "centre_eV": -3.86, "lower_mark_eV": -7.0, "upper_mark_eV": -2.5}}, "states_at_the_fermi_level_per_eV_per_atom": 0.23, "mean_states_per_eV_per_atom_in_ranges_from_the_fermi_level": {"−1.5 to 0 eV": 0.051, "−0.3 to 0 eV": 0.22, "0 to 0.3 eV": 0.26, "0 to 1.5 eV": 0.36}, "shares_at_the_fermi_level_percent": {"S 3p": 52, "Sn 5s": 38, "Sn 5p": 2, "the rest": 8}, "states_at_the_fermi_level_per_eV_per_atom_of_its_element": {"Sn 5s": 0.29, "Sn 5p": 0.017, "S 3p": 0.2}}, "structure": {"cell": {"a": 12.807, "b": 7.386, "c": 10.338, "beta": 127.7}, "sites": [["Rb", "2a", 0, 0, 0], ["Sn", "4h", 0, 0.2526, 0.5], ["Sn", "4i", 0.2538, 0, 0.506], ["S", "4i", -0.0032, 0, 0.3235], ["S", "4i", 0.4923, 0, 0.3168], ["S", "8j", 0.2443, 0.2481, 0.3195]], "relaxed_in": "r²SCAN+rVV10", "starting_structure": "a calculated one from the Alexandria database"}, "ground_state": {"method": "r²SCAN+rVV10", "program": "our DFT code", "energy_above_hull_meV_per_atom": 24, "magnetic_order": "none"}, "notes_on_the_results": {"notes": ["Part of Sn 5p lies far down, among the s bands, which pull its lower mark down to −14.5 eV, and can pull its centre too, which comes out at −7.44 eV, so neither is given as a value.", "Within 1.5 eV of the Fermi level the density of states, per eV and atom and averaged over about 0.1 eV, is highest (0.79) at +0.75 eV. It stays above half of that from +0.48 to +1.08 eV. Unaveraged, it is under 0.002, as in a gap or a very light band, from about −2.14 to −0.44 eV.", "The remaining notes are on the crystal's structure and ground state.", "The ground state's Fermi level lies about 0.4 eV above a gap of about 1.8 eV, with 1 electron between them for every 13 atoms."]}, "run_times": {"this_property": ["Our DFT code, r²SCAN+rVV10 single point with density of states (13 atoms, 6×6×6 k-mesh, 11×11×11 k-mesh for the density of states): 46 s on 16 vCPUs (AMD EPYC)."]}}